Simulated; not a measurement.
{"formula": "GeTe0.622Se0.378", "space_group": "R3m", "property": "random alloy", "of": {"alloy": "GeTe1-xSex", "x": 0.378}, "method": {"name": "r²SCAN+rVV10 on a special quasirandom cell of 90 atoms, at 0 K and without the entropy of mixing; the gap is HSE06's without spin–orbit coupling, self-consistent on one k-point, plus what a dense mesh adds in the end members, and with degenerate band edges averaged", "program": "Our DFT code, and icet 4.0 for the arrangement", "known_error": "In our tests on 27 semiconductors to which it gave under 1 eV, HSE06 missed the measured gap by 0.2 eV on average; in 15 alloys, mostly of tetrahedral semiconductors, its bowing was 0.2 eV off on average."}, "notes": ["A point with no name holds a band edge of an end member, and in the alloy may lie on a valley's slope.", "The distances are means over each shared site's 3 nearest atoms.", "The formation energy is relative to diamond Ge, trigonal Se and trigonal Te.", "Our list of phases has no other structure of this formula, so none was compared.", "Coordinates of k are in the reciprocal axes of the conventional cell."], "values": {"band_gap_eV": 0.77, "band_gap_with_spin_orbit_eV": 0.7, "gap_type": "indirect", "valence_top_at": "near k = (0.17, 0, 0.76)", "conduction_bottom_at": "zone-boundary point k = (0.5, 0, 0.5)", "least_direct_gap_eV": 0.89, "gaps_to_the_conduction_edge_at_other_points_eV": {"near k = (0.37, 0, 0.44)": 1.02}, "bowing_at_this_x_eV": -0.15, "end_members_gaps_in_this_structure_eV": {"GeTe": 0.72, "GeSe": 0.67}, "mixing_energy_meV_per_atom": 11.1, "interaction_parameter_eV_per_shared_site": 0.094, "formation_energy_eV_per_atom": -0.088, "density_g_per_cm3": 5.86, "volume_Å3_per_atom": 25.76, "volume_above_vegards_law_percent": 1.0, "mean_nearest_neighbour_distances_Å": {"Ge–Te": 2.81, "Ge–Se": 2.63}}, "structure": {"cell": {"a": 4.075, "c": 10.749}, "sites": [["Ge", "3a", 0, 0, 0], [{"Te": 0.622, "Se": 0.378}, "3a", 0, 0, 0.464]], "relaxed_in": "r²SCAN+rVV10", "starting_structure": "one between the relaxed GeTe and GeSe, both begun in the structure of GeTe, which is a calculated one from the Materials Project"}, "ground_state": {"method": "r²SCAN+rVV10", "program": "our DFT code", "energy_above_hull_meV_per_atom": 46}, "repeats": [{"of": "a random alloy's supercell", "report": ["VASP and our DFT code each calculated the alloy's cell and its end members' again in r²SCAN+rVV10, with the atoms held. The cell had fewer k-points than for its values, whose error the two codes share.", "VASP's mixing energy is 0.1 meV per atom higher, and its forces on the cell differ by up to 0.04 eV/Å.", "On those k-points the cell's gap is 0.58 eV in VASP, and 0.59 in our DFT code. HSE06 wasn't repeated."], "run_times": {"this_calculation": ["Our DFT code, r²SCAN+rVV10 single point with band energies (90 atoms, 1 k-point, bands at 2 k-points): 35 s on 16 vCPUs (AMD EPYC).", "Our DFT code, r²SCAN+rVV10 single point with band energies, 2 runs (2 atoms, bands at 2 k-points): 7 s (9×9×9 k-mesh) and 8 s (1,024 k-points) on 4 vCPUs (AMD EPYC)."]}}], "notes_on_the_results": {"notes": ["The gap with spin–orbit coupling is HSE06's, less the 0.07 eV that the coupling takes from r²SCAN+rVV10's gap in this cell.", "The bowing is of the gap from near k = (0.17, 0, 0.76) to zone-boundary point k = (0.5, 0, 0.5), which is 0.72 eV in GeTe and 0.75 in GeSe.", "Among measured and predicted phases the hull is of GeTe (R-3m) and GeSe (R-3m), and lies 35 meV per atom below the end members in this structure, from which the mixing energy is taken.", "The structure is the supercell's average, in GeTe's symmetry, and the atoms lie up to 0.17 Å from its sites. A learned potential took the relaxation's first steps, and DFT finished it.", "The GeSe on the hull lies 29 meV per atom below a measured form, which is in space group Pnma (COD 1528768)."]}, "run_times": {"this_property": ["Our DFT code, r²SCAN+rVV10 single point, 5 runs (2 atoms): from 4 s (196 k-points, spin-polarised) to 10 s (360 k-points) on 4 vCPUs, summing to 35 s.", "Our DFT code, r²SCAN+rVV10 relaxation, 4 runs (2 atoms): from 7 s (7×7×7 k-mesh, 8 steps) to 13 s (432 k-points, 8 steps) on 4 vCPUs, summing to 39 s.", "Our DFT code, r²SCAN+rVV10 relaxation (90 atoms, 2×2×2 k-mesh, 5 steps): 3.4 min on 16 vCPUs (AMD EPYC).", "Our DFT code, r²SCAN+rVV10 single point with band energies, 8 runs (2 atoms): from 5 s (45 k-points, bands at 6 k-points) to 11 s (448 k-points, bands at 288 k-points) on 4 vCPUs, summing to 62 s.", "Our DFT code, r²SCAN+rVV10 single point with band energies (90 atoms, 1 k-point, bands at 13 k-points): 1.9 min on 16 vCPUs (AMD EPYC).", "Our DFT code, r²SCAN+rVV10+SOC single point with band energies, 3 runs (2 atoms): from 8 s (6×6×6 k-mesh, bands at 10 k-points) to 10 s (45 k-points, bands at 6 k-points) on 4 vCPUs, summing to 27 s.", "Our DFT code, r²SCAN+rVV10+SOC single point with band energies (90 atoms, 1 k-point, bands at 2 k-points): 3.8 min on 16 vCPUs (AMD EPYC).", "The learned potential PET-MAD, first guess at the structure, which DFT may not use (2 atoms): 12 s on 4 vCPUs (AMD EPYC).", "The learned potential PET-MAD, relaxations of the shaken end members, with the choice of their supercell (90 atoms): 61 s on 4 vCPUs (Intel Xeon).", "Our DFT code, HSE06 single point with band energies, 4 runs (2 atoms, bands at 6 k-points): from 10 s (45 k-points) to 14 s (7×7×7 k-mesh) on 16 vCPUs (AMD EPYC), summing to 47 s.", "icet and the learned potential PET-MAD, search for a special quasirandom structure, and its relaxation to start DFT from (90 atoms): 35 s on 4 vCPUs (Intel Xeon).", "Our DFT code, HSE06 single point with unfolded bands (90 atoms, 1 k-point, bands at 5 k-points): 47 min on 32 vCPUs (AMD EPYC).", "Together these used 28 vCPU-hours.", "Of these, the runs added for a random alloy's supercell (methods run: r²SCAN+rVV10, a learned potential, HSE06, r²SCAN+rVV10+SOC) used 28 vCPU-hours.", "A calculation may also rest on runs that weren't added for it.", "Its runs, timed or not, include those on its pure end members."]}}